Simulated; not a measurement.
{"formula": "BaGeTeO6", "space_group": "P-31c", "property": "Bader charges", "method": {"name": "r²SCAN, with Bader's analysis of the density", "program": "our DFT code", "known_error": "In our tests on over 100 crystals, our DFT code's and VASP's mean charges of an element differed by 0.01 e in the median, and by about 0.3 e at most, in perchlorates, where our DFT code's match a calculation with all the electrons."}, "notes": ["A Bader charge is not an oxidation state: in a salt it's usually smaller, and in an alloy it also counts how the atoms share the space.", "Our own script averages the atoms' charges, and gives any maximum of the density on a bond between two like atoms of a non-metal or metalloid to those atoms.", "The values leave out spin–orbit coupling.", "The remaining notes are on the crystal's structure and ground state.", "The gap in r²SCAN is typically 20 to 30% too narrow, by our tests."], "structure": {"cell": {"a": 5.11, "c": 11.698}, "sites": [["Ba", "2b", 0, 0, 0], ["Ge", "2c", "1/3", "2/3", 0.25], ["Te", "2d", "2/3", "1/3", 0.25], ["O", "12i", 0.0039, 0.3886, 0.1572]], "relaxed_in": "r²SCAN", "starting_structure": "a calculated one from the Alexandria database"}, "values": {"mean_charges_e": {"Ba": 1.71, "Ge": 2.53, "Te": 3.41, "O": -1.27}, "mean_basin_volumes_Å3": {"Ba": 25.9, "Ge": 6.2, "Te": 8.7, "O": 15.2}}, "ground_state": {"method": "r²SCAN", "program": "our DFT code", "energy_above_hull_meV_per_atom": 0, "magnetic_order": "none"}, "run_times": {"this_property": ["Our DFT code, r²SCAN single point with Bader charges (18 atoms, 256 k-points): 28 s on 4 vCPUs (AMD EPYC)."]}}